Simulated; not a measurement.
{"formula": "Na3YPu2S6", "space_group": "C2/m", "property": "relaxed structure and formation energy", "method": {"name": "r²SCAN", "program": "dft", "known_error": "On compounds of Pa to Cm in our tests, with or without rVV10, it missed over 50 measured formation enthalpies by 0.07 to 0.08 eV per atom and 147 volumes by 2.2% on average."}, "notes": ["A learned potential took the relaxation's first steps, and DFT finished it. No distortion of lower symmetry was looked for, except any that an order of spins or orbitals brings, so the crystal may be unstable against one.", "The values with spin–orbit coupling rest on a further run, with no atom moved and the spins started along c. All the others leave it out. With Pa to Cm we haven't tested the coupling's effect on the formation energy against measurement, and it can differ much between functionals and between programs.", "The hull is built from a list of measured and predicted phases of these elements, in the same method. Most of those were relaxed by a learned potential and then loosely by DFT, which in a few left the potential's cell as it was.", "In our tests the cohesive energies of 22 transition metals missed by 0.4 eV per atom on average, and a compound carries its elements' errors in proportion.", "In our tests the cohesive energies of Th to Cm missed by up to 1 eV per atom.", "The density takes Pu's mass number as 244.", "A label such as Na1 counts that element's sites, in the structure's order.", "The formation energy is relative to bcc Na, hcp Y (ferromagnetic in r²SCAN, unlike the real metal; the moments lower that metal by about 40 meV per Y atom), distorted δ-Pu (not its usual form, antiferromagnetic in r²SCAN, unlike the real metal) and orthorhombic S₈.", "Our list of phases has no other structure of this formula, so none was compared.", "A partly filled 5f shell has several states in r²SCAN, and a calculation can end in one that is up to 0.1 eV per atom above the lowest, with another gap and another ranking of the magnetic orders.", "The moments on plutonium are the spins alone, without the orbital moment, which opposes the spin and is usually as large or larger. The real moments on plutonium, and their order, may be quite different, or they may vanish. With five 5f electrons plutonium's real moment is about 1 μB at most, and with six it is zero, so a larger spin here doesn't mean a larger real moment.", "Plutonium has no stable isotope, so this crystal is radioactive.", "r²SCAN can choose the wrong magnetic order, or give one to a crystal that really has none."], "caution": "Some of these results are doubtful; see the notes after them.", "values": {"formation_energy_eV_per_atom": -2.007, "energy_above_hull_meV_per_atom": 0, "cohesive_energy_eV_per_atom": 4.64, "band_gap_eV": 0.68, "gap_is_direct": true, "least_direct_gap_eV": 0.68, "density_g_per_cm3": 4.94, "volume_Å3_per_atom": 23.48, "magnetic_order": "ferromagnetic", "kind_of_order_is_decided_in_this_method": false, "net_moment_μB_per_formula_unit": 10.0, "formation_energy_with_spin_orbit_eV_per_atom": -1.994, "band_gap_with_spin_orbit_eV": 0.68, "dimensions_of_bonding": 3, "is_polar": false, "nearest_neighbours_Å": {"Y–S": 2.76, "Pu–S": 2.8, "Na–S": 2.92}, "neighbours": {"Na1": "6 S (4 at 2.92 and 2 at 2.98 Å) [NaS₆ octahedron, angles 86 to 94°]", "Na2": "6 S (2 at 2.92, 2 at 2.93 and 2 at 2.97 Å) [NaS₆ octahedron, angles 86 to 93°]", "Y": "6 S at 2.76 Å [YS₆ octahedron]", "Pu": "6 S (4 at 2.80 and 2 at 2.82 Å) [PuS₆ octahedron, angles 85 to 94°]", "S1": "1 Y at 2.76 Å, 2 Pu at 2.80 Å and 3 Na (2 at 2.92 and 1 at 2.98 Å)", "S2": "1 Y at 2.76 Å, 2 Pu at 2.80 and 2.82 Å and 3 Na (1 at 2.92, 1 at 2.93 and 1 at 2.97 Å)"}, "lowest_mixture_of_other_formulas": [{"formula": "NaPuS2", "space_group": "R-3m", "share_of_atoms": 0.667, "formation_energy_eV_per_atom": -1.938, "structure_is_by_analogy": true}, {"formula": "NaYS2", "space_group": "R-3m", "share_of_atoms": 0.333, "formation_energy_eV_per_atom": -2.146, "structure_is_from": "the Materials Project"}], "energy_above_that_mixture_meV_per_atom": 0}, "structure": {"cell": {"a": 7.048, "b": 12.124, "c": 6.999, "beta": 109.59}, "sites": [["Na", "2a", 0, 0, 0], ["Na", "4g", 0, 0.3336, 0], ["Y", "2d", 0, 0.5, 0.5], ["Pu", "4h", 0, 0.1669, 0.5], ["S", "4i", 0.2487, 0, 0.7291], ["S", "8j", 0.2406, 0.3359, 0.7307]], "relaxed_in": "r²SCAN", "before_relaxation": {"source": "a calculated one from the Alexandria database", "space_group": "C2/m", "cell": {"a": 6.971, "b": 12.075, "c": 7.039, "beta": 109.27}, "sites": [["Na", "2a", 0, 0, 0], ["Na", "4g", 0, 0.3332, 0], ["Y", "2d", 0, 0.5, 0.5], ["Pu", "4h", 0, 0.1667, 0.5], ["S", "4i", 0.2431, 0, 0.727], ["S", "8j", 0.242, 0.3337, 0.727]]}}, "notes_on_the_results": {"notes": ["Through its 6 S, each Na shares edges with 6 Na, 2 Y and 4 Pu, and corners with 2 Y and 4 Pu. Through its 6 S, Y shares edges with 6 Na and 6 Pu, and corners with 6 Na. Through its 6 S, Pu shares edges with 6 Na, 3 Y and 3 Pu, and corners with 6 Na.", "The magnetic order is undecided, since the lowest states are too close to rank with confidence.", "The gap depends on the order: in r²SCAN and on the same k-points, another state, with opposed spins and no net moment, has a gap that is 0.23 eV wider.", "The band gap is direct, at Γ. Both edges of the gap belong to the majority spin. r²SCAN puts the filled 5f levels of plutonium too high and the empty ones too low, so the real gap may be much wider than r²SCAN's.", "Spin–orbit coupling changes the gap by at most a third, and on average narrows the direct gaps by under a third of the least one, so the bands are taken not to be inverted by it."]}, "run_times": {"relaxation_and_ground_state": ["The learned potential PET-OMat, first guess at the structure, which DFT may not use (12 atoms): 7 s on 4 vCPUs (AMD EPYC).", "r²SCAN single point, 5 runs (12 atoms, spin-polarised): from 83 s to 3.1 min (both of those: 80 k-points, light settings) on 4 vCPUs (Intel Xeon), summing to 10 min.", "r²SCAN single point, 15 runs (spin-polarised): from 23 s (12 atoms, 135 k-points) to 2.5 min (24 atoms, 80 k-points) on 16 vCPUs, summing to 13 min.", "r²SCAN relaxation, 2 runs (spin-polarised): 2.0 min (24 atoms, 36 k-points, 5 steps) and 2.8 min (12 atoms, 80 k-points, 6 steps) on 16 vCPUs (Intel Xeon).", "r²SCAN single point with band energies, 2 runs (12 atoms, 160 k-points, spin-polarised): 62 s (bands at 150 k-points) and 92 s (bands at 5 k-points) on 16 vCPUs (Intel Xeon).", "r²SCAN single point with band energies (12 atoms, 36 k-points, bands at 14 k-points, spin-polarised): 1.7 min on 4 vCPUs (Intel Xeon).", "r²SCAN+SOC single point with band energies, 2 runs (12 atoms, 36 k-points): 2.4 min (bands at 14 k-points) and 3.2 min (with a search for the band edges over many further k-points) on 16 vCPUs.", "Together these used 7.7 vCPU-hours."]}}